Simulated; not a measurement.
{"formula": "AsP", "space_group": "P2_1/m", "property": "orbital make-up of the electronic states", "method": {"name": "r²SCAN+rVV10, with Löwdin's projections of the states", "program": "our DFT code", "known_error": "In our tests on 61 crystals, our DFT code and VASP agreed within 0.05 eV on a centre and 1 point on a share nine times in ten, but another choice of orbitals often changes a share by 10 to 60% of itself, and typically moves a centre by 0.1 eV, or by 0.3 for an early metal's d and 0.7 for a metal's p."}, "notes": ["Our DFT code projects the states on free atoms' orbitals, made orthogonal by Löwdin's method, and our own script averages over energy, so counts and shares are approximate.", "A shell's centre is the mean energy of the middle 80% of its filled states, over all its element's atoms, and its marks are the means around their 10% and 90% points. Its count includes its share of the bonds, so a formally empty shell has one too.", "Energies are from the Fermi level, and states are counted down to −17 eV. A shell may have gaps between its marks, so its centre is a mean and needn't be a level. Weight in a distant band can pull a mark far out, and the centre too.", "Densities of states are of both spins, and are converged to about 5%, except beside narrow peaks and in dips. Those at the Fermi level are averaged over about 0.1 eV, so beside a steep edge they take in its tail.", "The rest of the states lies in shells that aren't named, such as most elements' outer s, or in no orbital, as between the atoms."], "caution": "The crystal's structure or ground state is in some doubt; see the notes after the results.", "structure": {"cell": {"a": 4.636, "b": 3.416, "c": 5.945, "beta": 90.6}, "sites": [["As", "2e", 0.1543, 0.25, 0.0879], ["P", "2e", 0.8736, 0.25, 0.4188]], "relaxed_in": "r²SCAN+rVV10", "starting_structure": "a calculated one from the Alexandria database"}, "values": {"filled_shells": {"As 4s": {"electrons_per_atom": 1.8, "centre_eV": -11.13, "lower_mark_eV": -15.1, "upper_mark_eV": -4.5}, "As 4p": {"electrons_per_atom": 3.1, "centre_eV": -4.33, "lower_mark_eV": -10.4, "upper_mark_eV": -2.0}, "P 3p": {"electrons_per_atom": 3.3, "centre_eV": -4.65, "lower_mark_eV": -10.9, "upper_mark_eV": -1.9}}, "states_at_the_fermi_level_per_eV_per_atom": 0.059, "mean_states_per_eV_per_atom_in_ranges_from_the_fermi_level": {"−1.5 to 0 eV": 0.12, "−0.3 to 0 eV": 0.045, "0 to 0.3 eV": 0.091, "0 to 1.5 eV": 0.36}, "shares_at_the_fermi_level_percent": {"As 4p": 41, "P 3p": 37, "As 4s": 7, "the rest": 14}, "states_at_the_fermi_level_per_eV_per_atom_of_its_element": {"As 4s": 0.009, "As 4p": 0.049, "P 3p": 0.044}}, "ground_state": {"method": "r²SCAN+rVV10", "program": "our DFT code", "energy_above_hull_meV_per_atom": 57, "magnetic_order": "none"}, "notes_on_the_results": {"notes": ["Within 1.5 eV of the Fermi level the density of states, per eV and atom and averaged over about 0.1 eV, is highest (0.76) at the upper end of that range. Within 1.5 eV of the Fermi level it is lowest (0.033) at −0.05 eV.", "The remaining notes are on the crystal's structure and ground state.", "The crystal's relaxation moved far from the starting structure.", "Another structure of this formula, one from the Materials Project in space group C2/m, lies 32 meV per atom below the crystal.", "The ground state's bands, in r²SCAN+rVV10, touch or overlap only slightly, and that functional can close a real gap."]}, "run_times": {"this_property": ["Our DFT code, r²SCAN+rVV10 single point with density of states (4 atoms, 480 k-points, 2,926-point k-mesh for the density of states): 17 s on 16 vCPUs (AMD EPYC)."]}}